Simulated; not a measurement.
{"formula": "C12H10Cl2N2S2", "space_group": "Cc", "property": "Bader charges", "method": {"name": "r²SCAN+rVV10, with Bader's analysis of the density", "program": "our DFT code", "known_error": "In our tests on over 100 crystals, our DFT code's and VASP's mean charges of an element differed by 0.01 e in the median, and by about 0.3 e at most, in perchlorates, where our DFT code's match a calculation with all the electrons."}, "notes": ["Sites are numbered by element in the order of the structure's list, and are given only where an element's atoms differ by 0.05 e or more.", "A Bader charge is not an oxidation state: in a salt it's usually smaller, and in an alloy it also counts how the atoms share the space.", "Our own script averages the atoms' charges, and gives any maximum of the density on a bond between two like atoms of a non-metal or metalloid to those atoms.", "The remaining notes are on the crystal's structure and ground state.", "In a crystal of molecules, the gap in r²SCAN+rVV10 was typically 35 to 45% narrower than by G₀W₀ in our tests."], "values": {"mean_charges_e": {"C": 0.07, "H": 0.22, "N": -1.28, "S": 0.03, "Cl": -0.25}, "charges_of_unlike_sites_e": {"C1": 0.53, "C2": 0.02, "C3": 0.47, "C4": 0.04, "C5": 0.06, "C6": -0.04, "C7": -0.02, "C8": -0.14, "C9": -0.12, "C10": -0.02, "C11": -0.01, "C12": 0.03, "H1": 0.06, "H2": 0.45, "H3": 0.06, "H4": 0.43, "H5": 0.09, "H6": 0.46, "H7": 0.08, "H8": 0.45, "H9": 0.07, "H10": 0.07}, "mean_basin_volumes_Å3": {"C": 10.2, "H": 5.3, "N": 16.0, "S": 25.3, "Cl": 29.5}}, "structure": {"cell": {"a": 6.635, "b": 14.698, "c": 13.085, "beta": 96.59}, "sites": [["C", "4a", 0, -0.0073, 0], ["C", "4a", 0.028, 0.3615, 0.299], ["C", "4a", 0.0746, 0.4538, 0.2871], ["C", "4a", 0.1029, 0.1503, 0.0112], ["C", "4a", 0.1636, 0.2951, 0.276], ["C", "4a", 0.2018, 0.0325, 0.534], ["C", "4a", 0.2569, 0.4768, 0.2483], ["C", "4a", 0.306, 0.1267, 0.0424], ["C", "4a", 0.3504, 0.317, 0.242], ["C", "4a", 0.3492, 0.0335, 0.0537], ["C", "4a", 0.3914, 0.4095, 0.2282], ["C", "4a", 0.4534, 0.4141, 0.49], ["H", "4a", 0.2408, 0.1039, 0.543], ["H", "4a", 0.2115, 0.4473, 0.9499], ["H", "4a", 0.2934, 0.4521, 0.737], ["H", "4a", 0.3139, -0.0017, 0.8374], ["H", "4a", 0.2992, 0.3927, 0.4661], ["H", "4a", 0.3834, 0.3627, 0.9903], ["H", "4a", 0.3856, 0.158, 0.8257], ["H", "4a", 0.4573, 0.0834, 0.2879], ["H", "4a", 0.5043, 0.0132, 0.0786], ["H", "4a", 0.5339, 0.4278, 0.2005], ["N", "4a", 0.3539, 0.4295, 0.9779], ["N", "4a", 0.4513, 0.0202, 0.3187], ["S", "4a", 0.0352, 0.2644, 0.7215], ["S", "4a", 0.5015, 0.207, 0.0635], ["Cl", "4a", 0.0307, 0.2637, 0.998], ["Cl", "4a", 0.0937, 0.1828, 0.2921]], "relaxed_in": "r²SCAN+rVV10", "starting_structure": "a measured one from the Crystallography Open Database"}, "ground_state": {"method": "r²SCAN+rVV10", "program": "our DFT code", "energy_above_hull_meV_per_atom": 269, "magnetic_order": "none"}, "notes_on_the_results": {"notes": ["The remaining notes are on the crystal's structure and ground state.", "Its volume ends 5% smaller than in the measured structure from which it began. The calculation leaves out thermal and zero-point expansion."]}, "run_times": {"this_property": ["Our DFT code, r²SCAN+rVV10 single point with Bader charges (56 atoms, 75 k-points): 40 s on 16 vCPUs (AMD EPYC)."]}}